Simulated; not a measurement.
{"series": "A free film of α (corundum, R-3c) Al2O3 with (10-10) faces, 12 layers of cations thick, at its crystal's own lattice, with n × (H2O taken up) on each face of the cell", "what_changes": "the number n", "about": "These values are gathered from the members' own records, and the series may have further members that aren't given here. A pair of members is compared in the methods that have both. The methods disagree on it if two put it in opposite orders, each by more than any stated margin, and it's otherwise too close to tell if one is within that margin. Signs are counted likewise. A percentage is null where the mean size is within the margin. Agreement between methods doesn't show that they're right.", "quantities": [{"quantity": "the mean surface energy of its two faces, against free H2O at 0 K, in J/m²", "methods_and_checks": ["Single points, in VASP unless another code is named, on r²SCAN+rVV10 structures that the learned potential PET-MAD searched, at 0 K with static nuclei. One-shot HSE06 is HSE06's energy and levels on r²SCAN+rVV10's orbitals, without self-consistency. r²SCAN+rVV10's adsorption energies of water, with no vibrations, against 10 heats measured on oxides' powders: 39% off on average (our mark is 25%), and 10 are too large in size; the changes between them are 59% off (mark 50%), and 26 of 33 go the right way. This missed our marks. r²SCAN+rVV10's adsorption energies of water and ammonia, with no vibrations, against 6 from thermal desorption off single faces of TiO2 and MgO: 24% off on average (our mark is 25%), and 5 are too large in size; the changes between them are 40% off (mark 50%), and 6 of 6 go the right way. This met our marks. r²SCAN+rVV10's surface energies with water, against 7 measured on powders: 62% off on average (our mark is 25%), and 0 are too large in size; the changes between them are 92% off (mark 50%), and 13 of 17 go the right way. This missed our marks. A search with twice the effort, from another seed, found a lower form, by over 0.02 J/m², in 3 of 34 films with an ending or moved ions that keep their phase. The largest gain was 0.09 J/m², or 8% of their mean surface energy. The records give the forms so found, but a film with no such start may have missed as much."], "members": [{"member": "n = 2", "note": "It was cut through a plane of cations, which left at least one face grooved or stepped, with its outer plane only partly filled. Its layers here are equal groups of cations in order of their heights as cut, and one may span two planes. The bare film that its change counts from lies on another cut of the crystal, so that change includes rearranging the film from one cut to the other.", "r²SCAN+rVV10": 1.335, "r²SCAN": 1.163, "PBEsol": 1.114, "LDA": 1.123}, {"member": "n = 3", "note": "It was cut through a plane of cations, which left at least one face grooved or stepped, with its outer plane only partly filled. Its layers here are equal groups of cations in order of their heights as cut, and one may span two planes. The bare film that its change counts from lies on another cut of the crystal, so that change includes rearranging the film from one cut to the other.", "r²SCAN+rVV10": 0.898, "r²SCAN": 0.749, "PBEsol": 0.719, "LDA": 0.624}, {"member": "n = 6", "note": "It was cut through a plane of cations, which left at least one face grooved or stepped, with its outer plane only partly filled. Its layers here are equal groups of cations in order of their heights as cut, and one may span two planes. The bare film that its change counts from lies on another cut of the crystal, so that change includes rearranging the film from one cut to the other.", "r²SCAN+rVV10": -0.38, "r²SCAN": -0.392, "PBEsol": -0.459, "LDA": -0.893}, {"member": "n = 9", "note": "It was cut through a plane of cations, which left at least one face grooved or stepped, with its outer plane only partly filled. Its layers here are equal groups of cations in order of their heights as cut, and one may span two planes. The bare film that its change counts from lies on another cut of the crystal, so that change includes rearranging the film from one cut to the other. Some of its molecules are on no cation, and its levels depend on how those are turned, so they aren't compared.", "r²SCAN+rVV10": -0.931, "r²SCAN": -0.868, "PBEsol": -0.988, "LDA": -1.643}], "agreement": {"margin": 0.02, "all methods": {"on_each_member's_sign": {"agree": 4, "disagree": 0}, "on_each_pair's_order": {"agree": 6, "disagree": 0}}, "r²SCAN against r²SCAN+rVV10": {"on_each_member's_sign": {"agree": 4, "disagree": 0}, "on_each_pair's_order": {"agree": 6, "disagree": 0}, "mean_difference": -0.0675, "mean_absolute_difference_as_percent_of_the_mean_size": 11.2, "mean_absolute_difference_in_changes_between_members_as_percent_of_their_mean_size": 10.4}, "PBEsol against r²SCAN+rVV10": {"on_each_member's_sign": {"agree": 4, "disagree": 0}, "on_each_pair's_order": {"agree": 6, "disagree": 0}, "mean_difference": -0.134, "mean_absolute_difference_as_percent_of_the_mean_size": 15.1, "mean_absolute_difference_in_changes_between_members_as_percent_of_their_mean_size": 7.3}, "LDA against r²SCAN+rVV10": {"on_each_member's_sign": {"agree": 4, "disagree": 0}, "on_each_pair's_order": {"agree": 6, "disagree": 0}, "mean_difference": -0.428, "mean_absolute_difference_as_percent_of_the_mean_size": 48.3, "mean_absolute_difference_in_changes_between_members_as_percent_of_their_mean_size": 21.5}}}, {"quantity": "the film's energy over the compound's usual crystal, against free H2O at 0 K, in meV per cation", "methods_and_checks": ["Single points, in VASP unless another code is named, on r²SCAN+rVV10 structures that the learned potential PET-MAD searched, at 0 K with static nuclei. One-shot HSE06 is HSE06's energy and levels on r²SCAN+rVV10's orbitals, without self-consistency. r²SCAN+rVV10's adsorption energies of water, with no vibrations, against 10 heats measured on oxides' powders: 39% off on average (our mark is 25%), and 10 are too large in size; the changes between them are 59% off (mark 50%), and 26 of 33 go the right way. This missed our marks. r²SCAN+rVV10's adsorption energies of water and ammonia, with no vibrations, against 6 from thermal desorption off single faces of TiO2 and MgO: 24% off on average (our mark is 25%), and 5 are too large in size; the changes between them are 40% off (mark 50%), and 6 of 6 go the right way. This met our marks. r²SCAN+rVV10's surface energies with water, against 7 measured on powders: 62% off on average (our mark is 25%), and 0 are too large in size; the changes between them are 92% off (mark 50%), and 13 of 17 go the right way. This missed our marks. A search with twice the effort, from another seed, found a lower form, by over 0.02 J/m², in 3 of 34 films with an ending or moved ions that keep their phase. The largest gain was 0.09 J/m², or 8% of their mean surface energy. The records give the forms so found, but a film with no such start may have missed as much."], "members": [{"member": "n = 2", "note": "It was cut through a plane of cations, which left at least one face grooved or stepped, with its outer plane only partly filled. Its layers here are equal groups of cations in order of their heights as cut, and one may span two planes. The bare film that its change counts from lies on another cut of the crystal, so that change includes rearranging the film from one cut to the other.", "r²SCAN+rVV10": 213.8, "r²SCAN": 186.2, "PBEsol": 178.3, "LDA": 179.8}, {"member": "n = 3", "note": "It was cut through a plane of cations, which left at least one face grooved or stepped, with its outer plane only partly filled. Its layers here are equal groups of cations in order of their heights as cut, and one may span two planes. The bare film that its change counts from lies on another cut of the crystal, so that change includes rearranging the film from one cut to the other.", "r²SCAN+rVV10": 143.8, "r²SCAN": 119.9, "PBEsol": 115.2, "LDA": 99.9}, {"member": "n = 6", "note": "It was cut through a plane of cations, which left at least one face grooved or stepped, with its outer plane only partly filled. Its layers here are equal groups of cations in order of their heights as cut, and one may span two planes. The bare film that its change counts from lies on another cut of the crystal, so that change includes rearranging the film from one cut to the other.", "r²SCAN+rVV10": -60.9, "r²SCAN": -62.8, "PBEsol": -73.5, "LDA": -143.0}, {"member": "n = 9", "note": "It was cut through a plane of cations, which left at least one face grooved or stepped, with its outer plane only partly filled. Its layers here are equal groups of cations in order of their heights as cut, and one may span two planes. The bare film that its change counts from lies on another cut of the crystal, so that change includes rearranging the film from one cut to the other. Some of its molecules are on no cation, and its levels depend on how those are turned, so they aren't compared.", "r²SCAN+rVV10": -149.0, "r²SCAN": -139.1, "PBEsol": -158.1, "LDA": -263.0}], "agreement": {"margin": 3.0, "all methods": {"on_each_member's_sign": {"agree": 4, "disagree": 0}, "on_each_pair's_order": {"agree": 6, "disagree": 0}}, "r²SCAN against r²SCAN+rVV10": {"on_each_member's_sign": {"agree": 4, "disagree": 0}, "on_each_pair's_order": {"agree": 6, "disagree": 0}, "mean_difference": -10.9, "mean_absolute_difference_as_percent_of_the_mean_size": 11.2, "mean_absolute_difference_in_changes_between_members_as_percent_of_their_mean_size": 10.4}, "PBEsol against r²SCAN+rVV10": {"on_each_member's_sign": {"agree": 4, "disagree": 0}, "on_each_pair's_order": {"agree": 6, "disagree": 0}, "mean_difference": -21.5, "mean_absolute_difference_as_percent_of_the_mean_size": 15.1, "mean_absolute_difference_in_changes_between_members_as_percent_of_their_mean_size": 7.4}, "LDA against r²SCAN+rVV10": {"on_each_member's_sign": {"agree": 4, "disagree": 0}, "on_each_pair's_order": {"agree": 6, "disagree": 0}, "mean_difference": -68.5, "mean_absolute_difference_as_percent_of_the_mean_size": 48.3, "mean_absolute_difference_in_changes_between_members_as_percent_of_their_mean_size": 21.5}}}, {"quantity": "the energy of the change from the bare film, against free H2O at 0 K, in eV for each (H2O taken up)", "methods_and_checks": ["Single points, in VASP unless another code is named, on r²SCAN+rVV10 structures that the learned potential PET-MAD searched, at 0 K with static nuclei. One-shot HSE06 is HSE06's energy and levels on r²SCAN+rVV10's orbitals, without self-consistency. r²SCAN+rVV10's adsorption energies of water, with no vibrations, against 10 heats measured on oxides' powders: 39% off on average (our mark is 25%), and 10 are too large in size; the changes between them are 59% off (mark 50%), and 26 of 33 go the right way. This missed our marks. r²SCAN+rVV10's adsorption energies of water and ammonia, with no vibrations, against 6 from thermal desorption off single faces of TiO2 and MgO: 24% off on average (our mark is 25%), and 5 are too large in size; the changes between them are 40% off (mark 50%), and 6 of 6 go the right way. This met our marks. r²SCAN+rVV10's surface energies with water, against 7 measured on powders: 62% off on average (our mark is 25%), and 0 are too large in size; the changes between them are 92% off (mark 50%), and 13 of 17 go the right way. This missed our marks. A search with twice the effort, from another seed, found a lower form, by over 0.02 J/m², in 3 of 34 films with an ending or moved ions that keep their phase. The largest gain was 0.09 J/m², or 8% of their mean surface energy. The records give the forms so found, but a film with no such start may have missed as much."], "members": [{"member": "n = 2", "note": "It was cut through a plane of cations, which left at least one face grooved or stepped, with its outer plane only partly filled. Its layers here are equal groups of cations in order of their heights as cut, and one may span two planes. The bare film that its change counts from lies on another cut of the crystal, so that change includes rearranging the film from one cut to the other.", "r²SCAN+rVV10": -2.544, "r²SCAN": -2.378, "PBEsol": -2.271, "LDA": -2.833}, {"member": "n = 3", "note": "It was cut through a plane of cations, which left at least one face grooved or stepped, with its outer plane only partly filled. Its layers here are equal groups of cations in order of their heights as cut, and one may span two planes. The bare film that its change counts from lies on another cut of the crystal, so that change includes rearranging the film from one cut to the other.", "r²SCAN+rVV10": -2.256, "r²SCAN": -2.115, "PBEsol": -2.019, "LDA": -2.528}, {"member": "n = 6", "note": "It was cut through a plane of cations, which left at least one face grooved or stepped, with its outer plane only partly filled. Its layers here are equal groups of cations in order of their heights as cut, and one may span two planes. The bare film that its change counts from lies on another cut of the crystal, so that change includes rearranging the film from one cut to the other.", "r²SCAN+rVV10": -1.947, "r²SCAN": -1.789, "PBEsol": -1.764, "LDA": -2.236}, {"member": "n = 9", "note": "It was cut through a plane of cations, which left at least one face grooved or stepped, with its outer plane only partly filled. Its layers here are equal groups of cations in order of their heights as cut, and one may span two planes. The bare film that its change counts from lies on another cut of the crystal, so that change includes rearranging the film from one cut to the other. Some of its molecules are on no cation, and its levels depend on how those are turned, so they aren't compared.", "r²SCAN+rVV10": -1.533, "r²SCAN": -1.396, "PBEsol": -1.402, "LDA": -1.81}], "agreement": {"margin": 0.03, "all methods": {"on_each_member's_sign": {"agree": 4, "disagree": 0}, "on_each_pair's_order": {"agree": 6, "disagree": 0}}, "r²SCAN against r²SCAN+rVV10": {"on_each_member's_sign": {"agree": 4, "disagree": 0}, "on_each_pair's_order": {"agree": 6, "disagree": 0}, "mean_difference": 0.15, "mean_absolute_difference_as_percent_of_the_mean_size": 7.3, "mean_absolute_difference_in_changes_between_members_as_percent_of_their_mean_size": 3.1}, "PBEsol against r²SCAN+rVV10": {"on_each_member's_sign": {"agree": 4, "disagree": 0}, "on_each_pair's_order": {"agree": 6, "disagree": 0}, "mean_difference": 0.206, "mean_absolute_difference_as_percent_of_the_mean_size": 10.0, "mean_absolute_difference_in_changes_between_members_as_percent_of_their_mean_size": 14.4}, "LDA against r²SCAN+rVV10": {"on_each_member's_sign": {"agree": 4, "disagree": 0}, "on_each_pair's_order": {"agree": 6, "disagree": 0}, "mean_difference": -0.282, "mean_absolute_difference_as_percent_of_the_mean_size": 13.6, "mean_absolute_difference_in_changes_between_members_as_percent_of_their_mean_size": 1.9}}}, {"quantity": "the mean surface stress, in N/m", "methods_and_checks": ["Single points, in VASP unless another code is named, on r²SCAN+rVV10 structures that the learned potential PET-MAD searched, at 0 K with static nuclei. One-shot HSE06 is HSE06's energy and levels on r²SCAN+rVV10's orbitals, without self-consistency. It hasn't been checked against measurements. A search with twice the effort, from another seed, found a lower form, by over 0.02 J/m², in 3 of 34 films with an ending or moved ions that keep their phase. The largest gain was 0.09 J/m², or 8% of their mean surface energy. The records give the forms so found, but a film with no such start may have missed as much."], "members": [{"member": "n = 2", "note": "It was cut through a plane of cations, which left at least one face grooved or stepped, with its outer plane only partly filled. Its layers here are equal groups of cations in order of their heights as cut, and one may span two planes. The bare film that its change counts from lies on another cut of the crystal, so that change includes rearranging the film from one cut to the other.", "r²SCAN+rVV10": -1.95}, {"member": "n = 3", "note": "It was cut through a plane of cations, which left at least one face grooved or stepped, with its outer plane only partly filled. Its layers here are equal groups of cations in order of their heights as cut, and one may span two planes. The bare film that its change counts from lies on another cut of the crystal, so that change includes rearranging the film from one cut to the other.", "r²SCAN+rVV10": -3.83}, {"member": "n = 6", "note": "It was cut through a plane of cations, which left at least one face grooved or stepped, with its outer plane only partly filled. Its layers here are equal groups of cations in order of their heights as cut, and one may span two planes. The bare film that its change counts from lies on another cut of the crystal, so that change includes rearranging the film from one cut to the other.", "r²SCAN+rVV10": -1.62}, {"member": "n = 9", "note": "It was cut through a plane of cations, which left at least one face grooved or stepped, with its outer plane only partly filled. Its layers here are equal groups of cations in order of their heights as cut, and one may span two planes. The bare film that its change counts from lies on another cut of the crystal, so that change includes rearranging the film from one cut to the other. Some of its molecules are on no cation, and its levels depend on how those are turned, so they aren't compared.", "r²SCAN+rVV10": -1.47}]}]}